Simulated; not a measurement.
{"reaction": "BF3(SMe2) → BF3 + Me2S", "what": "Loss of SMe2 from (dimethyl sulfide)trifluoroboron as a neutral molecule, in the gas", "ligands": {"SMe2": "dimethyl sulfide"}, "about": "Each species is calculated as one uncharged molecule in vacuum, in its lowest form found, whatever its form in a real solid, liquid or vapour. Molecules are chosen to fill series, and some have never been made.", "series": ["Loss of SMe2 from MF3(SMe2) as a neutral molecule, in the gas", "Loss of L from BF3L as a neutral molecule, in the gas", "Loss of SMe2 from B(SMe2)Z3 as a neutral molecule, in the gas"], "method": {"program": "The DFT code, in Gaussian basis sets, with all electrons and scalar relativity (X2C).", "structures": "Shapes, conformers and spins were searched with the learned potential OrbMol-v2. The lowest few of each spin were then relaxed in PBE0-D3(BJ), which also gave the harmonic vibrations. That used x2c-TZVPPall on C and H, and the energies' basis on other atoms.", "energies": "Single points on those structures, each with a search for lower electronic states, in x2c-TZVPPall (quadruple zeta from K on) with added diffuse functions, and with no counterpoise correction. Open shells are unrestricted, and so is a singlet where that lowers it. Each species has the spin that is lowest in ωB97M-V, which is the main method. ωB97M(2) is a double hybrid.", "CCSD(T)": "On restricted Hartree–Fock orbitals, in x2c-TZVPPall, plus MP2's change on going to x2c-QZVPPall with added diffuse functions. Hf to Hg instead have cc-pwCVTZ-PP and cc-pwCVQZ-PP, with core potentials. The valence is correlated, with any shells just under it, and the rest is frozen. It isn't extrapolated to a complete basis.", "thermal_terms": "An ideal gas at 1 bar, of rigid rotors with PBE0-D3(BJ)'s unscaled harmonic vibrations. The entropy of modes under about 100 cm⁻¹ is damped by Grimme's formula. Only one conformer counts, so entropies and free energies of floppy molecules are rough. All the methods share these terms, and the spin–orbit shift.", "charges_and_bond_orders": "Intrinsic charges and spin populations come from the DFT code's own form of intrinsic atomic orbitals, and bond orders are Wiberg–Mayer indices in similar orbitals.", "spin_orbit_coupling": "Only degenerate radicals' first-order lowering is counted, from their PBE0 orbitals, or for a free atom from the DFT code's built-in PBE atom."}, "check_against_measurements": "On 25 measured binding enthalpies of neutral ligands (mostly CO on transition metals, and amines and ethers on group 13), ωB97M-V is off by a mean of 13 kJ/mol (12%), and misses the marks that were set beforehand. Its changes between like molecules are 52% off, and 23 of the 27 clear ones have the right sign. The other methods' mean errors are PBE0-D3(BJ) 14% (a miss), r²SCAN-D4 17% (a miss), ωB97M(2) 27% (a miss), CCSD(T) 9.9% on 18. CCSD(T)'s leaves out 2 cases with a free Cu atom or opposed spins, withheld by a rule made after this check showed that such values can be far off.", "check_of_the_search": "Of 139 random reactions that were searched again, with 2.5 times the effort and other random starts, 0 of 263 species and 2 of 32 saddles came out over 4 kJ/mol lower. The largest fall in a barrier was 41 kJ/mol (13%). The reaction enthalpies moved by a mean of 0.1 kJ/mol (0.04%). That leaves out 1 whose repeat hadn't ended.", "products_less_reactants": {"enthalpy_at_298_K_kJ_per_mol": {"ωB97M-V": 41.6, "PBE0-D3(BJ)": 46.3, "r²SCAN-D4": 50.1, "ωB97M(2)": 39.1, "CCSD(T)": 35.7}, "agreement": "The 5 values agree on its sign. They span 14 kJ/mol, or 35% of ωB97M-V's.", "its_parts_kJ_per_mol": {"ωB97M-V electronic energy": 45.8, "spin–orbit shift": 0.0, "PBE0-D3(BJ) zero-point energy": -4.3, "heating to 298 K": 0.1}, "PBE0-D3(BJ)_entropy_at_298_K_J_per_mol_K": 150, "ωB97M-V_Gibbs_energy_at_1_bar_kJ_per_mol": {"298 K": -3, "500 K": -34, "700 K": -64}, "D3(BJ)_dispersion's_part_of_PBE0's_value_kJ_per_mol": 9.7}, "the_broken_bond_in_PBE0-D3(BJ)": {"ligand": "SMe2", "distances_Å": {"B–S": 2.148}, "bond_order": 0.56, "relaxed_force_constant_N_per_m": 47, "ligand's_intrinsic_charge_e": 0.41, "ligand's_Bader_charge_e": 0.19, "electronic_energy_to_part_the_unrelaxed_fragments_kJ_per_mol": 125, "their_relaxation_afterwards_kJ_per_mol": {"the rest": -73, "the ligand": -2}}, "ceilings_on_the_rate": {"method": "A rough ceiling, as no path was searched: the equilibrium constant, times the rate at which the two products would rejoin if every collision of hard spheres 5 Å across did so, and at most kT/h. A barrier to rejoining, a change of spin or the need to line up makes the real rate lower, perhaps by powers of ten. It's the forward rate alone, in the high-pressure limit, so a small molecule at a reactor's pressure can be far slower, and a surface far faster. The rates aren't checked against measurements, and an error of 10 kJ/mol changes one 8-fold at 300 °C. The methods share their entropies, whose error can be tenfold too, and isn't in the spread.", "200 °C": {"log10_of_the_rate_per_s": {"ωB97M-V": 13.0, "PBE0-D3(BJ)": 12.6, "r²SCAN-D4": 12.2, "ωB97M(2)": 13.0, "CCSD(T)": 13.0}, "spread_across_methods_in_powers_of_ten": 0.8, "at the cap that kT/h sets": ["ωB97M-V", "ωB97M(2)", "CCSD(T)"]}, "300 °C": "In every method it's at the cap that kT/h sets, 10^13.1 per s, so the energies don't limit it.", "400 °C": "In every method it's at the cap that kT/h sets, 10^13.1 per s, so the energies don't limit it."}, "species": [{"species": "BF3(SMe2)", "name": "(dimethyl sulfide)trifluoroboron", "formula": "C2H6BF3S", "spin": "singlet", "starts_relaxed": {"by the learned potential": 32, "by DFT, until clearly higher": 2}, "in_PBE0-D3(BJ)": {"bonds_to_the_centre": [{"ligand": "F", "count": 3, "distances_Å": {"B–F": 1.36}, "bond_order": 0.85, "relaxed_force_constant_N_per_m": 493, "ligand's_intrinsic_charge_e": -0.41}, {"ligand": "SMe2", "count": 1, "distances_Å": {"B–S": 2.148}, "bond_order": 0.56, "relaxed_force_constant_N_per_m": 47, "ligand's_intrinsic_charge_e": 0.41}], "angles_degrees": {"F–B–F": [115, 116], "F–B–S": [102, 103]}, "centre's_charge_e": {"intrinsic": 0.82, "Bader": 2.38}, "dipole_moment_D": 5.25, "highest_filled_level_eV": -8.23, "orbital_gap_eV": 7.8, "zero_point_energy_kJ_per_mol": 236.0, "entropy_at_298_K_J_per_mol_K": 388, "strongest_harmonic_infrared_bands_[cm⁻¹,km/mol]": [[606, 340], [836, 227], [1258, 289], [1285, 264], [1468, 26]], "atoms_Å": "B 0.000 0.000 0.000; F 0.896 -0.247 -0.993; F -0.646 1.186 -0.093; F -0.746 -1.065 0.377; C 2.261 -1.175 1.625; S 1.254 0.303 1.718; C 2.381 1.531 1.060; H 1.622 -2.009 1.909; H 3.094 -1.098 2.321; H 2.614 -1.316 0.605; H 3.216 1.668 1.744; H 1.819 2.459 0.976; H 2.726 1.223 0.075"}}, {"species": "BF3", "name": "boron trifluoride", "formula": "BF3", "spin": "singlet", "starts_relaxed": {"by the learned potential": 16, "by DFT, until clearly higher": 3}, "in_PBE0-D3(BJ)": {"bonds_to_the_centre": [{"ligand": "F", "count": 3, "distances_Å": {"B–F": 1.311}, "bond_order": 0.97, "relaxed_force_constant_N_per_m": 722, "ligand's_intrinsic_charge_e": -0.36}], "angles_degrees": {"F–B–F": [120]}, "centre's_charge_e": {"intrinsic": 1.07, "Bader": 2.48}, "dipole_moment_D": 0.0, "highest_filled_level_eV": -12.24, "orbital_gap_eV": 11.96, "zero_point_energy_kJ_per_mol": 32.9, "entropy_at_298_K_J_per_mol_K": 255, "strongest_harmonic_infrared_bands_[cm⁻¹,km/mol]": [[474, 25], [690, 97], [1481, 890]], "atoms_Å": "B 0.000 0.000 0.000; F -0.401 -1.175 -0.421; F -0.479 1.091 -0.547; F 0.880 0.084 0.968"}}, {"species": "Me2S", "name": "dimethyl sulfide", "formula": "C2H6S", "smiles": "CSC", "spin": "singlet"}], "run_times": ["search over shapes, conformers and spins, with the learned potential OrbMol-v2, 3 runs (4 to 13 atoms): 10 to 76 s each on 4 vCPUs (AMD EPYC).", "PBE0-D3(BJ) relaxations and vibrations, in the DFT code, 3 runs (4 to 13 atoms): 12 to 153 s each on 4 vCPUs (AMD EPYC).", "single points in four functionals, with PBE0's charges and bond orders, in the DFT code, 3 runs (4 to 13 atoms): 11 to 111 s each on 4 vCPUs (AMD EPYC).", "CCSD(T) in a triple-zeta basis, and MP2 in a quadruple-zeta one, in the DFT code (13 atoms): 108 s on 16 vCPUs (Intel Xeon).", "CCSD(T) in a triple-zeta basis, and MP2 in a quadruple-zeta one, in the DFT code (4 atoms): 6 s on 4 vCPUs (AMD EPYC).", "CCSD(T) in a triple-zeta basis, and MP2 in a quadruple-zeta one, in the DFT code (9 atoms): 10 s on 8 vCPUs (AMD EPYC).", "PBE0-D3(BJ) single points of the two unrelaxed fragments, in the DFT code (4 atoms): 6 s on 4 vCPUs (AMD EPYC)."]}